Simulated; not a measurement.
{"material": "Os on GaN(0001)", "family": "contacts to nitride semiconductors", "design": {"semiconductor": "GaN", "face": "(0001)", "contact": "Os"}, "name": "Os on GaN(0001)", "semiconductor": "GaN", "semiconductor_face": "(0001)", "contact": "Os", "contact_structure": "hcp", "contact_space_group": "P6_3/mmc", "spin": "none, so any magnetic order is left out", "terminating_element": null, "segregated_element": null, "method": "Periodic cells of alternating semiconductor and contact, each with two interfaces and its own orientation of the contact, which takes the strain. The learned potential PET-MAD chose each cell's endings and arrangement. Our DFT code then relaxed all but the semiconductor's middle in r²SCAN (PAW, 480 eV). A barrier joins r²SCAN's Fermi level to the bulk's HSE06 band edges through the electrostatic potential in that middle, with spin–orbit coupling in the valence edge. It is the named face's, and the interface energy is the mean of that face's and the opposite one's. The interface energy is against the bulk semiconductor and the strained contact, whose strain energy is the learned potential's, at the chemical potentials given, which are in the middle of any range that is left free, and against the pure element for any added atoms. That with no reservoir has each cell at the potentials that favour it least, of those that the two crystals allow. A relaxation has settled once its forces are under 0.12 eV/Å and the next step promises under 0.03 eV, or once they are under 0.35 eV/Å and two steps have gained under 0.03 eV.", "check_against_measurements": {"summary": "This method failed its comparison with measurements on such contacts. Against published electron barriers of 13 contacts on GaN and AlN, it was 1.16 eV off (root mean square), though studies of n-type and p-type layers differ by more than that among themselves. Within one study, the difference between two contacts was 1.00 eV off, which is worse than the 0.42 eV of predicting none. AlGaN₂, BN, most compounds and interface energies are unchecked. That comparison came before the search was made to favour stoichiometric faces, and a rerun of most of its cases was still worse than predicting none. The calculated gaps of GaN and AlN are 3.15 and 5.61 eV, against a measured 3.43 (Liu et al., MRS Proceedings) and 6.02 (Physical Review B 82, 075208, 2010). So these values are this method's, and aren't known to be a real contact's.", "properties": {}}, "notes": ["with one cell, the barrier is that of the arrangement found, and another search could give a different one", "on this polar face the barrier is rough, as the potential's slope in the semiconductor's middle is followed in a straight line to the face", "every interface is clean and at 0 K; the search lets the outer 3 to 4 Å of each crystal mix, which for a reactive metal can take up most or all of the contact, as that may be only 11 Å thick", "the search is short and can miss the lowest arrangement, and the barriers have no image lowering or band bending", "the k-mesh is shifted to leave out the zone's centre, so states at a band's very edge aren't sampled; a negative barrier means that the Fermi level lies in the band, and its size is rough", "VASP supplied the band edges' small steps from the k-mesh to the true extrema, and the spin–orbit shift", "in choosing the cells, any more or less N than a stoichiometric face has was priced at whichever end of the semiconductor's range of chemical potentials favours it least", "the search could add or remove outer atoms, so the element that meets the contact needn't be the one that usually ends this face"], "electron_barrier_eV": 1.97, "hole_barrier_eV": 1.18, "hse06_band_gap_eV": 3.15, "interface_energy_J_per_m2": 2.89, "interface_energy_with_no_reservoir_J_per_m2": 2.89, "values_are": "means over the cells", "cells_without_a_result": 0, "barrier_standard_error_eV": 0.27, "barrier_standard_error_is": "from the 0.27 eV by which such a contact's cells usually scatter", "chemical_potentials_against_the_elements_eV": {"Ga": -0.65, "N": -0.65, "Os": 0.0}, "cells": [{"contact_face": "(0001)", "contact_strains_percent": [0.9, 0.9], "area_angstrom2": 26.4, "formula": "Ga27N27Os32", "electron_barrier_eV": 1.97, "hole_barrier_eV": 1.18, "interface_energy_J_per_m2": 2.89, "rough_electron_barrier_at_the_opposite_face_eV": 1.21, "k_mesh": [6, 6, 1], "largest_force_eV_per_angstrom": 0.109, "relaxation_settled": true, "thickest_mixed_layer_angstrom": 0.0, "contact_atoms": 32, "contact_atoms_over_3.6_angstrom_from_the_semiconductors": 24, "structure_from_the_learned_potential": {"lattice_angstrom": [[0.0, 5.523, 0.0], [-4.783, -2.761, 0.0], [-1.588, 0.904, 41.025]], "species": ["Os", "Os", "Os", "Os", "Os", "Os", "Os", "Os", "N", "N", "N", "Ga", "Ga", "Ga", "N", "N", "N", "Ga", "Ga", "Ga", "N", "N", "N", "Ga", "Ga", "Ga", "N", "N", "N", "Ga", "Ga", "Ga", "N", "N", "N", "Ga", "Ga", "Ga", "N", "N", "N", "Ga", "Ga", "Ga", "N", "N", "N", "Ga", "Ga", "Ga", "N", "N", "N", "Ga", "Ga", "Ga", "N", "N", "N", "Ga", "Ga", "Ga", "Os", "Os", "Os", "Os", "Os", "Os", "Os", "Os", "Os", "Os", "Os", "Os", "Os", "Os", "Os", "Os", "Os", "Os", "Os", "Os", "Os", "Os", "Os", "Os"], "cartesian_positions_angstrom": [[-1.572, 3.733, -14.897], [-4.038, -0.456, -14.896], [-3.96, 2.262, -14.897], [-1.595, 0.926, -14.852], [-3.19, 3.687, -12.884], [-0.635, -0.36, -12.758], [-0.963, 2.401, -12.756], [-3.185, 0.738, -12.757], [-1.556, 2.735, -10.69], [-0.034, -0.015, -10.691], [-3.176, 0.041, -10.69], [-4.757, -0.928, -10.053], [-3.187, 1.862, -10.052], [-1.605, 4.588, -10.052], [-4.772, -0.924, -8.099], [-3.187, 1.85, -8.099], [-1.599, 4.598, -8.099], [-3.186, 0.005, -7.456], [-0.001, -0.001, -7.456], [-1.588, 2.76, -7.456], [-3.187, 0.001, -5.511], [0.001, -0.0, -5.51], [-1.592, 2.761, -5.51], [0.002, 1.841, -4.865], [-1.593, -0.92, -4.865], [-3.187, 1.842, -4.865], [0.0, 1.841, -2.917], [-1.594, -0.92, -2.917], [-3.188, 1.841, -2.917], [-3.188, 0.0, -2.277], [0.0, 0.0, -2.277], [-1.594, 2.761, -2.277], [-3.188, 0.0, -0.32], [0.0, 0.0, -0.32], [-1.594, 2.761, -0.32], [0.0, 1.841, 0.32], [-1.594, -0.92, 0.32], [-3.188, 1.841, 0.32], [0.0, 1.841, 2.277], [-1.594, -0.92, 2.277], [-3.188, 1.841, 2.277], [-3.188, 0.0, 2.917], [0.0, 0.0, 2.917], [-1.594, 2.761, 2.917], [-3.19, 0.0, 4.872], [-0.0, -0.001, 4.871], [-1.597, 2.76, 4.871], [-0.001, 1.841, 5.503], [-1.595, -0.921, 5.505], [-3.19, 1.84, 5.511], [-0.003, 1.84, 7.457], [-1.597, -0.921, 7.46], [-3.191, 1.84, 7.473], [-3.193, -0.007, 8.095], [-0.009, 0.004, 8.095], [-1.591, 2.764, 8.095], [-3.196, -0.018, 10.054], [-0.017, 0.008, 10.054], [-1.584, 2.765, 10.055], [-3.194, 1.839, 10.718], [-1.599, -0.922, 10.753], [-0.004, 1.839, 10.767], [-0.798, 3.239, 13.222], [-0.814, 0.427, 13.222], [-3.153, -0.943, 13.221], [-3.18, 1.829, 13.263], [0.008, 1.829, 15.319], [-2.374, 0.439, 15.333], [-0.004, 4.585, 15.332], [-2.382, 3.221, 15.333], [-3.182, 1.829, 17.498], [-0.791, 3.207, 17.502], [-3.184, -0.93, 17.503], [-0.787, 0.45, 17.502], [-2.382, 0.45, 19.654], [0.006, 1.83, 19.658], [-2.387, 3.212, 19.654], [0.006, 4.588, 19.654], [-3.182, 1.83, 21.807], [-0.797, 3.207, 21.814], [-3.183, -0.925, 21.814], [-0.785, 0.447, 21.814], [-2.377, 0.462, 23.964], [0.005, 1.83, 23.969], [-2.401, 3.212, 23.964], [0.013, 4.577, 23.964]]}, "structure_relaxed_in_r2scan": {"lattice_angstrom": [[0.0, 5.523, 0.0], [-4.783, -2.761, 0.0], [-1.579, 0.895, 40.957]], "species": ["Os", "Os", "Os", "Os", "Os", "Os", "Os", "Os", "N", "N", "N", "Ga", "Ga", "Ga", "N", "N", "N", "Ga", "Ga", "Ga", "N", "N", "N", "Ga", "Ga", "Ga", "N", "N", "N", "Ga", "Ga", "Ga", "N", "N", "N", "Ga", "Ga", "Ga", "N", "N", "N", "Ga", "Ga", "Ga", "N", "N", "N", "Ga", "Ga", "Ga", "N", "N", "N", "Ga", "Ga", "Ga", "N", "N", "N", "Ga", "Ga", "Ga", "Os", "Os", "Os", "Os", "Os", "Os", "Os", "Os", "Os", "Os", "Os", "Os", "Os", "Os", "Os", "Os", "Os", "Os", "Os", "Os", "Os", "Os", "Os", "Os"], "cartesian_positions_angstrom": [[-1.596, 3.728, -14.875], [-4.038, -0.454, -14.876], [-3.969, 2.282, -14.876], [-1.598, 0.929, -14.853], [-3.211, 3.692, -12.866], [-0.644, -0.366, -12.779], [-0.974, 2.404, -12.776], [-3.189, 0.742, -12.781], [-1.563, 2.739, -10.692], [-0.023, -0.012, -10.697], [-3.176, 0.028, -10.699], [-4.765, -0.927, -10.057], [-3.184, 1.852, -10.057], [-1.599, 4.593, -10.056], [-4.771, -0.925, -8.098], [-3.185, 1.847, -8.099], [-1.597, 4.597, -8.098], [-3.184, 0.003, -7.46], [0.001, -0.002, -7.46], [-1.587, 2.758, -7.461], [-3.186, 0.002, -5.508], [0.0, -0.001, -5.508], [-1.591, 2.76, -5.509], [0.003, 1.84, -4.868], [-1.593, -0.922, -4.868], [-3.187, 1.842, -4.868], [0.0, 1.841, -2.917], [-1.594, -0.92, -2.917], [-3.188, 1.841, -2.917], [-3.188, 0.0, -2.277], [0.0, 0.0, -2.277], [-1.594, 2.761, -2.277], [-3.188, 0.0, -0.32], [0.0, 0.0, -0.32], [-1.594, 2.761, -0.32], [0.0, 1.841, 0.32], [-1.594, -0.92, 0.32], [-3.188, 1.841, 0.32], [0.0, 1.841, 2.277], [-1.594, -0.92, 2.277], [-3.188, 1.841, 2.277], [-3.188, 0.0, 2.917], [0.0, 0.0, 2.917], [-1.594, 2.761, 2.917], [-3.19, 0.002, 4.866], [-0.001, -0.001, 4.866], [-1.598, 2.76, 4.866], [-0.002, 1.841, 5.509], [-1.596, -0.92, 5.51], [-3.191, 1.841, 5.519], [-0.004, 1.841, 7.454], [-1.598, -0.92, 7.455], [-3.194, 1.842, 7.476], [-3.193, -0.01, 8.108], [-0.014, 0.006, 8.112], [-1.589, 2.766, 8.109], [-3.195, -0.014, 10.056], [-0.02, 0.01, 10.064], [-1.586, 2.767, 10.057], [-3.194, 1.84, 10.728], [-1.603, -0.923, 10.78], [-0.004, 1.844, 10.775], [-0.79, 3.228, 13.236], [-0.802, 0.434, 13.24], [-3.155, -0.933, 13.236], [-3.184, 1.84, 13.268], [0.008, 1.825, 15.342], [-2.381, 0.454, 15.333], [0.008, 4.583, 15.335], [-2.39, 3.213, 15.338], [-3.181, 1.831, 17.479], [-0.789, 3.207, 17.476], [-3.182, -0.926, 17.476], [-0.786, 0.453, 17.477], [-2.389, 0.439, 19.643], [0.001, 1.819, 19.647], [-2.391, 3.203, 19.644], [-0.001, 4.578, 19.641], [-3.178, 1.837, 21.778], [-0.791, 3.215, 21.776], [-3.18, -0.923, 21.774], [-0.785, 0.453, 21.775], [-2.381, 0.45, 23.939], [0.001, 1.822, 23.946], [-2.405, 3.205, 23.942], [0.01, 4.576, 23.942]]}}], "run_times": ["structure search with the learned potential PET-MAD, 2 runs (86 to 198 atoms): 318 to 601 s each on 16 vCPUs (Intel Xeon).", "r²SCAN relaxation in our DFT code (86 atoms): 167 s on 16 vCPUs (Intel Xeon).", "r²SCAN single point in our DFT code (86 atoms): 329 s on 16 vCPUs (Intel Xeon)."]}